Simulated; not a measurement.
{"formula": "Mg5In2", "space_group": "Cmcm", "property": "electric field gradients and quadrupole couplings", "method": {"name": "r²SCAN", "program": "dft", "known_error": "In our tests on 74 crystals, 83 quadrupole couplings of various elements lay typically 10% from the measured ones, and within 25% four times in five, though small ones can be far off."}, "notes": ["The gradients are for atoms at rest. Vzz is the tensor's principal value of largest size. A coupling is the size of eQVzz/h, for the isotope's tabulated quadrupole moment Q (Stone, IAEA, INDC(NDS)-0833, 2021). A site's number counts its element's sites in the structure's order.", "Spin–orbit coupling is left out, which can move the gradients at and beside In. In our tests it moved some heavy elements' by next to nothing, and Bi's in Bi₂Se₃ by over half."], "caution": "Some of these results are doubtful; see the notes after them.", "values": {"sites": {"Mg1": {"Vzz_1e21_V_per_m2": 0.36, "asymmetry": 0.55, "isotope": "25Mg", "quadrupole_coupling_size_MHz": 1.75, "highest_NQR_line_MHz": 0.497}, "Mg2": {"Vzz_1e21_V_per_m2": 0.2, "asymmetry": 0.71, "isotope": "25Mg", "quadrupole_coupling_size_MHz": 0.974, "highest_NQR_line_MHz": 0.27}, "Mg3": {"Vzz_1e21_V_per_m2": -0.28, "asymmetry": 0.1, "isotope": "25Mg", "quadrupole_coupling_size_MHz": 1.36, "highest_NQR_line_MHz": 0.407}, "Mg4": {"Vzz_1e21_V_per_m2": -0.38, "asymmetry": 0.17, "isotope": "25Mg", "quadrupole_coupling_size_MHz": 1.84, "highest_NQR_line_MHz": 0.548}, "Mg5": {"Vzz_1e21_V_per_m2": -0.4, "asymmetry": 0.01, "isotope": "25Mg", "quadrupole_coupling_size_MHz": 1.93, "highest_NQR_line_MHz": 0.58}, "In1": {"Vzz_1e21_V_per_m2": 11.2, "asymmetry": 0.3, "Vzz_axis": "along a", "isotope": "115In", "quadrupole_coupling_size_MHz": 208, "highest_NQR_line_MHz": 34.5}, "In2": {"Vzz_1e21_V_per_m2": 11.8, "asymmetry": 0.45, "Vzz_axis": "along a", "isotope": "115In", "quadrupole_coupling_size_MHz": 220, "highest_NQR_line_MHz": 36.1}}}, "structure": {"cell": {"a": 3.357, "b": 38.35, "c": 4.94}, "sites": [["Mg", "4c", 0, 0.0242, 0.25], ["Mg", "4c", 0, 0.2392, 0.25], ["Mg", "4c", 0, 0.4544, 0.25], ["Mg", "4c", 0, 0.6676, 0.25], ["Mg", "4c", 0, 0.882, 0.25], ["In", "4c", 0, 0.5911, 0.25], ["In", "4c", 0, 0.8058, 0.25]], "relaxed_in": "r²SCAN", "starting_structure": "a calculated one from the Alexandria database"}, "ground_state": {"method": "r²SCAN", "program": "dft", "energy_above_hull_meV_per_atom": 22, "magnetic_order": "none"}, "notes_on_the_results": {"notes": ["By Löwdin's projections, In1's p orbital along the axis of Vzz holds 0.86 electrons, and the two across it 1.29 each on average; In2's p orbital along the axis of Vzz holds 0.86 electrons, and the two across it 1.30 each on average. These counts move charge from anions to cations, so they compare only between sites with like neighbours, and to about 0.03 electron. In our tests such counts followed large changes of a gradient, but not always those of about 10%.", "At Mg1, Mg2, Mg3, Mg4 and Mg5, a coarser mesh of k-points may change the gradient by up to a quarter, or by 0.04 × 10²¹ V/m² where it is small.", "The remaining notes are on the crystal's structure and ground state.", "The crystal's relaxation moved far from the starting structure.", "Another structure of this formula, one from the Materials Project in space group Ibam, lies 22 meV per atom below the crystal."]}, "run_times": {"this_property": ["r²SCAN single point with electric field gradients, 2 runs (14 atoms): 8 s (600 k-points) and 16 s (450 k-points) on 16 vCPUs.", "r²SCAN single point (14 atoms, 450 k-points): 22 s on 16 vCPUs (Intel Xeon).", "Together these used 12 vCPU-minutes."]}}